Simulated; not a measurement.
{"formula": "TiGeSe3", "space_group": "P-1", "property": "band gap", "method": {"name": "HSE06, without phonons or spin–orbit coupling", "program": "dft", "known_error": "In our tests on 44 magnetic insulators of 3d metals, HSE06 missed the measured gap, mostly an edge of absorption, by 0.7 eV on average, and was usually too wide."}, "notes": ["Whether the gap is direct is judged in the zone of the magnetic cell, which is twice as large as the crystal's primitive cell and folds its bands.", "HSE06 can hold up moments and open a false gap in a compound that is really a metal, as many with one d electron or a mixed valence are.", "The remaining notes are on the crystal's structure and ground state.", "r²SCAN+rVV10 can choose the wrong magnetic order, or give one to a crystal that really has none."], "caution": "The crystal's structure or ground state is in some doubt; see the notes after the results.", "values": {"band_gap_eV": 1.42, "gap_type": "indirect", "least_direct_gap_eV": 1.46, "sizes_of_the_largest_moments_within_atomic_spheres_μB": {"Ti": 0.82}}, "structure": {"cell": {"a": 6.35, "b": 6.358, "c": 7.46, "alpha": 64.99, "beta": 89.96, "gamma": 60.91}, "sites": [["Ti", "2i", 0.1551, 0.1542, 0.4986], ["Ge", "2i", 0.4347, 0.6246, 0.3198], ["Se", "2i", 0.0494, 0.6684, 0.2477], ["Se", "2i", 0.2301, 0.6832, 0.7636], ["Se", "2i", 0.4176, 0.0331, 0.2474]], "relaxed_in": "r²SCAN+rVV10", "starting_structure": "a calculated one from the Alexandria database"}, "ground_state": {"method": "r²SCAN+rVV10", "program": "dft", "energy_above_hull_meV_per_atom": 72, "band_gap_eV": 0.27, "magnetic_order": "antiferromagnetic", "kind_of_order_is_decided_in_this_method": false}, "notes_on_the_results": {"notes": ["HSE06 was started in more than one way, since it can stay in whichever state of an open shell it begins with.", "The run that is given began from a filling of the orbitals that a search in PBEsol+U had found, with a U on the d or f orbitals in its semilocal first stage alone.", "It ends 1.4 meV per atom below the state that HSE06 reaches from r²SCAN+rVV10's moments alone, on the same structure, though in another build of the DFT code.", "Its orbitals have less symmetry than the structure, which wasn't relaxed in that state.", "A distortion would probably widen the gap, and an edge may lie at only some of the k-points that the structure makes equivalent.", "Another state of the electrons lies only 1.4 meV per atom above this one in HSE06, and has a gap of about 1.3 eV, so the result hangs on a very small difference in energy.", "The remaining notes are on the crystal's structure and ground state.", "The crystal's relaxation began in space group R-3 with 10 atoms in the primitive cell, and didn't keep that symmetry.", "Another structure of this formula, one built by analogy with a form of TiGeS₃, in space group Pnma, lies 62 meV per atom below the crystal.", "The magnetic order is undecided, since the states that were compared may fill their orbitals differently.", "Calculated moments can open a gap as narrow as this crystal's in one that is really a metal, as r²SCAN's do in TaSe₂, though a real gap may also be wider."]}, "run_times": {"this_property": ["HSE06 single point with band energies (20 atoms, 18 k-points, bands at 9 k-points, spin-polarised): 3.1 min on 16 vCPUs (Intel Xeon).", "PBEsol+U single point (20 atoms, 6 k-points, spin-polarised): 27 s on 4 vCPUs (Intel Xeon).", "PBEsol+U single point (20 atoms, 6 k-points, spin-polarised): 35 s on 16 vCPUs (Intel Xeon).", "PBEsol+U search for the lowest filling of the orbitals (20 atoms, 6 k-points, spin-polarised, light settings): 13 min on 4 vCPUs (Intel Xeon).", "HSE06 single point with band energies, 2 runs (20 atoms, 18 k-points, spin-polarised): 68 min (bands at 9 k-points) and 2.4 h (bands at 7 k-points) on 16 vCPUs (Intel Xeon).", "Together these used 58 vCPU-hours."]}}